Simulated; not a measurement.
{"formula": "Mg2In3Ga4", "space_group": "P-1", "property": "relaxed structure and formation energy", "method": {"name": "r²SCAN", "program": "dft", "known_error": "On alloys and other crystals with few anions or none in our tests, it missed measured formation enthalpies by 0.05 eV per atom and volumes by 1.5% on average. Its competing phases and elements may have used any of our builds. Put on one zero, their energies agreed within 0.13 meV per atom in nine of ten, but about one magnetic run in fifty ended in another state."}, "notes": ["DFT took every step of the relaxation. No distortion of lower symmetry was looked for, except any that an order of spins or orbitals brings, so the crystal may be unstable against one.", "The hull is built from a list of measured and predicted phases of these elements, in the same method. Most of those were relaxed by a learned potential and then loosely by DFT, which in a few left the potential's cell as it was.", "The states at the Fermi level are averaged over about 0.1 eV.", "A label such as In1 counts that element's sites, in the structure's order.", "The formation energy is relative to hcp Mg, tetragonal In and α-Ga.", "Our list of phases has no other structure of this formula, so none was compared."], "caution": "Some of these results are doubtful; see the notes after them.", "structure": {"cell": {"a": 4.63, "b": 6.078, "c": 7.55, "alpha": 96.09, "beta": 101.33, "gamma": 108.64}, "sites": [["Mg", "2i", 0.0966, 0.4118, 0.687], ["In", "1a", 0, 0, 0], ["In", "2i", 0.3724, 1.0005, 0.6806], ["Ga", "2i", 0.2969, 0.54, 0.0857], ["Ga", "2i", 0.2906, 0.2988, 0.3716]], "relaxed_in": "r²SCAN", "before_relaxation": {"source": "a calculated one from the Alexandria database", "space_group": "P-1", "cell": {"a": 5.321, "b": 5.402, "c": 7.746, "alpha": 92.66, "beta": 93.66, "gamma": 117.04}, "sites": [["Mg", "2i", 0.0229, 0.3126, 0.6668], ["In", "1a", 0, 0, 0], ["In", "2i", 0.3531, 0.9569, 0.6809], ["Ga", "2i", 0.3178, 0.6345, 0.0183], ["Ga", "2i", 0.3197, 0.3687, 0.3435]]}}, "values": {"formation_energy_eV_per_atom": -0.019, "energy_above_hull_meV_per_atom": 85, "cohesive_energy_eV_per_atom": 2.46, "band_gap_eV": 0.0, "states_at_fermi_level_per_eV_per_atom": 0.36, "unenhanced_sommerfeld_coefficient_mJ_per_K2_per_mol_of_atoms": 0.85, "density_g_per_cm3": 5.75, "volume_Å3_per_atom": 21.57, "magnetic_order": "none", "dimensions_of_bonding": 3, "is_polar": false, "nearest_neighbours_Å": {"Ga–Ga": 2.62, "In–Ga": 2.79, "Mg–Ga": 2.8}, "neighbours": {"Mg": "6 Ga at 2.80 to 2.97 Å, 5 In at 3.15 to 3.61 Å and 1 Mg at 3.19 Å", "In1": "4 Ga (2 at 2.98 and 2 at 3.07 Å), 4 In (2 at 3.23 and 2 at 3.39 Å) and 2 Mg at 3.61 Å [2 more Ga at 3.55 Å]", "In2": "4 Ga at 2.79 to 3.14 Å, 4 Mg at 3.15 to 3.47 Å and 3 In (1 at 3.18, 1 at 3.23 and 1 at 3.39 Å)", "Ga1": "3 Ga (1 at 2.62, 1 at 2.66 and 1 at 2.73 Å), 3 Mg (1 at 2.80, 1 at 2.90 and 1 at 2.91 Å) and 2 In at 2.90 and 3.07 Å", "Ga2": "2 Ga at 2.73 and 2.83 Å, 4 In at 2.79 to 3.14 Å and 3 Mg (1 at 2.80, 1 at 2.89 and 1 at 2.97 Å)"}, "lowest_mixture_of_other_formulas": [{"formula": "Mg2Ga5", "space_group": "I4/mmm", "share_of_atoms": 0.518, "formation_energy_eV_per_atom": -0.137, "structure_is_from": "the Materials Project"}, {"formula": "In", "share_of_atoms": 0.259}, {"formula": "MgInGa", "space_group": "F-43m", "share_of_atoms": 0.222, "formation_energy_eV_per_atom": -0.144, "structure_is_from": "Alexandria"}], "energy_above_that_mixture_meV_per_atom": 85, "lower_form_from_a_second_start": {"space_group": "P-1", "cell": {"a": 4.193, "b": 6.697, "c": 7.659, "alpha": 80, "beta": 105.71, "gamma": 108.45}, "sites": [["Mg", "2i", 0.0334, 0.3702, 0.6991], ["In", "1a", 0, 0, 0], ["In", "2i", 0.3197, 0.9525, 0.6865], ["Ga", "2i", 0.2488, 0.423, 0.076], ["Ga", "2i", 0.3729, 0.3249, 0.421]]}}, "notes_on_the_results": {"notes": ["The crystal's relaxation moved far from the starting structure.", "Started from a learned potential's guess instead, DFT relaxes the crystal into another form, with space group C2/m and 21.72 Å³ per atom, which is 49 meV per atom lower, and which the energy above the hull doesn't count.", "That form is given in the lower symmetry that it has within 0.03 Å.", "Neighbours in that form: Mg has 7 Ga at 2.83 to 3.05 Å, 5 In at 3.07 to 3.69 Å and 1 Mg at 3.23 Å. In1 has 2 Ga at 2.80 Å, 2 Mg at 3.07 Å and 4 In (2 at 3.15 and 2 at 3.16 Å). In2 has 5 Ga (3 at 2.90 to 2.92 and 2 at 3.50 to 3.52 Å), 4 In at 3.15 to 3.47 Å and 4 Mg at 3.38 to 3.69 Å. Ga1 has 3 Ga (2 at 2.53 and 1 at 2.56 Å), 3 In (1 at 2.80, 1 at 3.50 and 1 at 3.52 Å) and 3 Mg (1 at 2.83, 1 at 3.04 and 1 at 3.05 Å). Ga2 has 2 Ga at 2.56 and 2.61 Å (108° apart), 3 In (2 at 2.90 and 1 at 2.92 Å) and 4 Mg (1 at 2.93, 1 at 2.94 and 2 at 2.97 Å).", "The other values and the later notes are of the crystal, and not of that form.", "No moments survive from a start with parallel spins."]}, "run_times": {"relaxation_and_ground_state": ["The learned potential PET-MAD, first guess at the structure, which DFT may not use (9 atoms): 30 s on 4 vCPUs (AMD EPYC).", "r²SCAN single point, 4 runs (9 atoms): from 19 s (168 k-points, light settings) to 33 s (60 k-points, spin-polarised) on 4 vCPUs (Intel Xeon), summing to 1.7 min.", "r²SCAN single point, 3 runs (9 atoms): from 6 s (168 k-points, spin-polarised, light settings) to 20 s (462 k-points) on 16 vCPUs (AMD EPYC), summing to 36 s.", "r²SCAN relaxation, 7 runs (9 atoms): from 9 s (75 k-points, 7 steps) to 64 s (224 k-points, 18 steps) on 16 vCPUs, summing to 2.5 min.", "r²SCAN single point with band energies (9 atoms, 270 k-points, bands at 610 k-points): 34 s on 16 vCPUs (Intel Xeon).", "Together these used 68 vCPU-minutes."]}}